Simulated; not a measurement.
{"formula": "V5CrFe4", "space_group": "P4/mmm", "property": "relaxed structure and formation energy", "method": {"name": "r²SCAN", "program": "dft", "known_error": "On magnetic metals in our tests, it missed measured formation enthalpies by 0.08 eV per atom and volumes by 2% on average. Its competing phases and elements may have used any of our builds. Put on one zero, their energies agreed within 0.13 meV per atom in nine of ten, but about one magnetic run in fifty ended in another state."}, "notes": ["A learned potential took the relaxation's first steps, and DFT finished it. No distortion of lower symmetry was looked for, except any that an order of spins or orbitals brings, so the crystal may be unstable against one.", "The hull is built from a list of measured and predicted phases of these elements, in the same method. Most of those were relaxed by a learned potential and then loosely by DFT, which in a few left the potential's cell as it was.", "In our tests the cohesive energies of 22 transition metals missed by 0.4 eV per atom on average, and a compound carries its elements' errors in proportion.", "The states at the Fermi level are averaged over about 0.1 eV.", "A label such as V1 counts that element's sites, in the structure's order.", "The formation energy is relative to bcc V, antiferromagnetic bcc Cr and ferromagnetic bcc Fe.", "Our list of phases has no other structure of this formula, so none was compared.", "r²SCAN puts the magnetic metals Cr, Fe and Co too low in energy beside many of their compounds, so one that has been made can seem unstable, most of all where that element is among its competing phases. In our tests, the formation energies of CoSb, Co₂P, Zr₂Co, HfCo₂, FeGe, FeSi and Cr₃Si lay about 0.1 to 0.2 eV per atom above measured ones, but those of Pt's alloys with Cr or Fe (CrPt₃, FePt, FePt₃ and Fe₃Pt) lay about as far below.", "r²SCAN can give a metal moments that are too large, or that the real one lacks, and can choose the wrong order."], "structure": {"cell": {"a": 2.949, "c": 14.702}, "sites": [["V", "1a", 0, 0, 0], ["V", "2g", 0, 0, 0.1999], ["V", "2g", 0, 0, 0.3994], ["Cr", "1d", 0.5, 0.5, 0.5], ["Fe", "2h", 0.5, 0.5, 0.1011], ["Fe", "2h", 0.5, 0.5, 0.3019]], "relaxed_in": "r²SCAN", "before_relaxation": {"source": "a calculated one from the Alexandria database", "space_group": "P4/mmm", "cell": {"a": 2.886, "c": 14.344}, "sites": [["V", "1a", 0, 0, 0], ["V", "2g", 0, 0, 0.1997], ["V", "2g", 0, 0, 0.4012], ["Cr", "1d", 0.5, 0.5, 0.5], ["Fe", "2h", 0.5, 0.5, 0.1004], ["Fe", "2h", 0.5, 0.5, 0.2979]]}}, "values": {"formation_energy_eV_per_atom": -0.068, "energy_above_hull_meV_per_atom": 26, "cohesive_energy_eV_per_atom": 4.62, "band_gap_eV": 0.0, "states_at_fermi_level_per_eV_per_atom": 0.58, "unenhanced_sommerfeld_coefficient_mJ_per_K2_per_mol_of_atoms": 1.36, "density_g_per_cm3": 6.88, "volume_Å3_per_atom": 12.79, "magnetic_order": "ferrimagnetic", "kind_of_order_is_decided_in_this_method": true, "net_moment_μB_per_formula_unit": 2.78, "dimensions_of_bonding": 3, "is_polar": false, "nearest_neighbours_Å": {"V–Fe": 2.53, "V–Cr": 2.56}, "neighbours": {"V1": "8 Fe at 2.56 Å and 6 V (2 at 2.94 and 4 at 2.95 Å)", "V2": "8 Fe (4 at 2.54 and 4 at 2.57 Å) and 6 V (1 at 2.93, 1 at 2.94 and 4 at 2.95 Å)", "V3": "4 Fe at 2.53 Å, 4 Cr at 2.56 Å and 6 V (1 at 2.93, 4 at 2.95 and 1 at 2.96 Å)", "Cr": "8 V at 2.56 Å, 2 Fe at 2.91 Å and 4 Cr at 2.95 Å", "Fe1": "8 V (4 at 2.54 and 4 at 2.56 Å) and 6 Fe (5 at 2.95 and 1 at 2.97 Å)", "Fe2": "8 V (4 at 2.53 and 4 at 2.57 Å), 1 Cr at 2.91 Å and 5 Fe at 2.95 Å"}, "lowest_mixture_of_other_formulas": [{"formula": "V3Fe", "space_group": "P4/mmm", "share_of_atoms": 0.48, "formation_energy_eV_per_atom": -0.085, "structure_is_by_analogy": true}, {"formula": "VFe2", "space_group": "I4/mmm", "share_of_atoms": 0.42, "formation_energy_eV_per_atom": -0.127, "structure_is_by_analogy": true}, {"formula": "Cr", "share_of_atoms": 0.1}], "energy_above_that_mixture_meV_per_atom": 26}, "run_times": {"relaxation_and_ground_state": ["The learned potential PET-OMat, first guess at the structure, which DFT may not use (10 atoms): 10 s on 4 vCPUs (AMD EPYC).", "r²SCAN single point, 3 runs (10 atoms, spin-polarised): from 42 s (72 k-points) to 9.1 min (288 k-points, light settings) on 4 vCPUs (Intel Xeon), summing to 11 min.", "r²SCAN relaxation, 3 runs (10 atoms, spin-polarised): from 17 s to 17 s (both of those: 324 k-points, 7 steps) on 16 vCPUs (AMD EPYC), summing to 51 s.", "r²SCAN single point, 94 runs: from 9 s (10 atoms, 256 k-points, spin-polarised, light settings) to 98 s (10 atoms, 288 k-points, spin-polarised, light settings) on 4 vCPUs, summing to 70 min.", "r²SCAN single point (10 atoms, 864 k-points, spin-polarised): 15 s on 16 vCPUs (AMD EPYC).", "r²SCAN single point with band energies (10 atoms, 676 k-points, bands at 175 k-points, spin-polarised): 16 s on 16 vCPUs (AMD EPYC).", "Together these used 5.8 vCPU-hours."]}}